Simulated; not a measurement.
{"formula": "SrY2Si2S8", "space_group": "Cc", "property": "band gap under pressure", "method": {"name": "r²SCAN, from cells of slightly less and more volume with the shape and atoms relaxed, at 0 K", "program": "dft", "known_error": "In our tests of r²SCAN on nine mostly stiff crystals without moments, the gap's dE/d ln V was on average 1.0 eV from the measured one and its dE/dP 7 meV per GPa, though a soft crystal's error per GPa can be many times that."}, "notes": ["The remaining notes are on the crystal's structure and ground state.", "The gap in r²SCAN is typically 20 to 30% too narrow, by our tests."], "caution": "Some of these results are doubtful; see the notes after them.", "values": {"gap_slope_with_pressure_meV_per_GPa": -26.3, "gap_slope_with_log_volume_eV": 1.15, "least_direct_gap_slope_with_log_volume_eV": 0.81, "hydrostatic_bulk_modulus_GPa": 43.8}, "structure": {"cell": {"a": 15.244, "b": 9.079, "c": 10.101, "beta": 120.72}, "sites": [["Sr", "4a", 0, 0.0708, 0], ["Y", "4a", 0.1712, 0.4282, 0.4868], ["Y", "4a", 0.3264, 0.0986, 0.9985], ["Si", "4a", 0.0877, 0.2689, 0.7254], ["Si", "4a", 0.2572, 0.2358, 0.2692], ["S", "4a", 0.0019, 0.2708, 0.4801], ["S", "4a", 0.0067, 0.4047, 0.7957], ["S", "4a", 0.1062, 0.0594, 0.8255], ["S", "4a", 0.1115, 0.3221, 0.1937], ["S", "4a", 0.2369, 0.3472, 0.7951], ["S", "4a", 0.2665, 0.0166, 0.2068], ["S", "4a", 0.3235, 0.3634, 0.1637], ["S", "4a", 0.3341, 0.2437, 0.5143]], "relaxed_in": "r²SCAN", "starting_structure": "a guess, made by putting other elements into another crystal's structure, and relaxing or resizing it with learned potentials"}, "ground_state": {"method": "r²SCAN", "program": "dft", "energy_above_hull_meV_per_atom": 0, "band_gap_eV": 3.19, "magnetic_order": "none"}, "notes_on_the_results": {"notes": ["With 2% less and more volume (steps of 0.02 in ln V), and the shape and atoms relaxed, the pressure changes by +0.92 and −0.83 GPa, which is a bulk modulus of 43.8 GPa. Each 1% of volume changes a by 0.40%, b by 0.45% and c by 0.28%, and the angles too.", "The r²SCAN gap changes by −25 meV when squeezed and by +21 meV when stretched, so dE/d ln V is 1.15 eV and dE/dP is −26.3 meV per GPa.", "The least direct gap changes by −19 meV when squeezed and by +14 meV when stretched, so its dE/d ln V is 0.81 eV and its dE/dP is −18.6 meV per GPa.", "A slope of under 1 eV in the volume is within the method's error, so even its sign is unsure."]}, "run_times": {"this_property": ["r²SCAN relaxation in a fixed cell, 9 runs (26 atoms, 72 k-points): from 36 s (3 steps) to 64 s (6 steps) on 16 vCPUs (AMD EPYC), summing to 7.3 min.", "r²SCAN single point with band energies, 3 runs (26 atoms, bands at 30 k-points): from 19 s to 24 s (both of those: 16 k-points) on 16 vCPUs (AMD EPYC), summing to 63 s.", "Together these used 2.2 vCPU-hours."]}}